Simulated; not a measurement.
{"series": "On GaF₃(01-12) with one added GaF₃ unit, a compound of Si hands one Cl to one Ga atom, and leaves with one of the surface's halogen atoms", "what_changes": "the ligands that stay", "about": "These values are gathered from the members' own records, and the series may have further members that aren't given here. A pair of members is compared in the methods that have both. The methods disagree on it if two put it in opposite orders, each by more than any stated margin, and it's otherwise too close to tell if one is within that margin. Signs are counted likewise. A percentage is null where the mean size is within the margin. Agreement between methods doesn't show that they're right.", "quantities": [{"quantity": "the barrier from the lowest earlier minimum on the surface to the saddle, in eV", "methods_and_checks": ["A model of a step in thermal atomic layer etching. Materials and reagents are varied systematically, so this pair needn't be a known or workable etch. A star marks what is bound to the surface. Each gas is the one written molecule, though some would condense or form dimers, as those of Al and Ga do strongly. Plane-wave PAW DFT on slabs in the DFT code, with no zero-point terms. A learned potential proposed the structures, r²SCAN+rVV10 converged them, and any other method is a single point on those. This sort missed our check against the temperatures at which chlorosilanes begin to exchange Cl for F on fluoride powders, which tests only an order. Over 14 cases, the path's highest point over the free reagent in r²SCAN+rVV10 put 16 of 22 like pairs (73%) in the measured order, where the mark was 75% and chance gives 50%. No other reagent or sort of surface was tested. Si(CH₃)₄, which doesn't react, lay above SiCl₄ on 5 of the 5 fluorides that have both values, where the mark was 5 of 6. No single step's measured barrier was found. RPBE has no dispersion term, so can put a state that dispersion binds, as it does a large adsorbed molecule, far too high. The methods' agreement is therefore also counted without it. A search with twice the effort and another seed led DFT to a highest saddle or a product over 0.1 eV lower in 8 of 28 repeated cases (by up to 1.19 eV), and to another sort of outcome in 3. On bare oxides alone, it found a lower one in 4 of 7. "], "members": [{"member": "SiCl₂(CH₃)₂", "note": "F* + SiCl₂(CH₃)₂ → Cl* + SiFCl(CH₃)₂. Si goes to a bridging F of the same Ga atom. The path starts with the metal atom's site already opened, whose barrier is unknown. No path was converged up to one of its minima, so a higher saddle may lie there. Its own record lists a doubt. It counts from the gas bound at another site.", "r²SCAN+rVV10": 1.26, "HSE06-D3(BJ)": 1.19, "rev-vdW-DF2": 1.12, "RPBE": 1.08, "ωB97M-V": 1.22}, {"member": "SiCl₄", "note": "F* + SiCl₄ → Cl* + SiFCl₃. Si goes to a bridging F of the same Ga atom. Its own record lists a doubt. It counts from the gas bound at another site.", "r²SCAN+rVV10": 0.76, "HSE06-D3(BJ)": 0.73, "rev-vdW-DF2": 0.68, "RPBE": 0.85, "ωB97M-V": 0.71}], "agreement": {"margin": 0.03, "all methods but RPBE": {"on_each_member's_sign": {"agree": 2, "disagree": 0}, "on_each_pair's_order": {"agree": 1, "disagree": 0}}, "all methods": {"on_each_member's_sign": {"agree": 2, "disagree": 0}, "on_each_pair's_order": {"agree": 1, "disagree": 0}}, "HSE06-D3(BJ) against r²SCAN+rVV10": {"on_each_member's_sign": {"agree": 2, "disagree": 0}, "on_each_pair's_order": {"agree": 1, "disagree": 0}, "mean_difference": -0.05, "mean_absolute_difference_as_percent_of_the_mean_size": 5.0, "mean_absolute_difference_in_changes_between_members_as_percent_of_their_mean_size": 8.0}, "rev-vdW-DF2 against r²SCAN+rVV10": {"on_each_member's_sign": {"agree": 2, "disagree": 0}, "on_each_pair's_order": {"agree": 1, "disagree": 0}, "mean_difference": -0.11, "mean_absolute_difference_as_percent_of_the_mean_size": 10.9, "mean_absolute_difference_in_changes_between_members_as_percent_of_their_mean_size": 12.0}, "ωB97M-V against r²SCAN+rVV10": {"on_each_member's_sign": {"agree": 2, "disagree": 0}, "on_each_pair's_order": {"agree": 1, "disagree": 0}, "mean_difference": -0.045, "mean_absolute_difference_as_percent_of_the_mean_size": 4.5, "mean_absolute_difference_in_changes_between_members_as_percent_of_their_mean_size": 2.0}, "RPBE against r²SCAN+rVV10": {"on_each_member's_sign": {"agree": 2, "disagree": 0}, "on_each_pair's_order": {"agree": 1, "disagree": 0}, "mean_difference": -0.045, "mean_absolute_difference_as_percent_of_the_mean_size": 13.4, "mean_absolute_difference_in_changes_between_members_as_percent_of_their_mean_size": 54.0}}}, {"quantity": "the largest rise on the whole way from the reactants to the products, any desorption included, in eV", "methods_and_checks": ["A model of a step in thermal atomic layer etching. Materials and reagents are varied systematically, so this pair needn't be a known or workable etch. A star marks what is bound to the surface. Each gas is the one written molecule, though some would condense or form dimers, as those of Al and Ga do strongly. Plane-wave PAW DFT on slabs in the DFT code, with no zero-point terms. A learned potential proposed the structures, r²SCAN+rVV10 converged them, and any other method is a single point on those. This sort missed our check against the temperatures at which chlorosilanes begin to exchange Cl for F on fluoride powders, which tests only an order. Over 14 cases, the path's highest point over the free reagent in r²SCAN+rVV10 put 16 of 22 like pairs (73%) in the measured order, where the mark was 75% and chance gives 50%. No other reagent or sort of surface was tested. Si(CH₃)₄, which doesn't react, lay above SiCl₄ on 5 of the 5 fluorides that have both values, where the mark was 5 of 6. No single step's measured barrier was found. RPBE has no dispersion term, so can put a state that dispersion binds, as it does a large adsorbed molecule, far too high. The methods' agreement is therefore also counted without it. A search with twice the effort and another seed led DFT to a highest saddle or a product over 0.1 eV lower in 8 of 28 repeated cases (by up to 1.19 eV), and to another sort of outcome in 3. On bare oxides alone, it found a lower one in 4 of 7. "], "members": [{"member": "SiCl₂(CH₃)₂", "note": "F* + SiCl₂(CH₃)₂ → Cl* + SiFCl(CH₃)₂. Si goes to a bridging F of the same Ga atom. The path starts with the metal atom's site already opened, whose barrier is unknown. No path was converged up to one of its minima, so a higher saddle may lie there. A rearrangement probably hides the desorption's cost, so it may be far too low. In r²SCAN+rVV10 it is the leaving molecule's desorption (with any later settling of the surface), after the exchange, from the most strongly bound state that a separate search found, into which no path was calculated. Along the path alone it's 1.26 eV. Its own record lists a doubt.", "r²SCAN+rVV10": 1.36, "HSE06-D3(BJ)": 1.22, "rev-vdW-DF2": 1.12, "RPBE": 1.38, "ωB97M-V": 1.32}, {"member": "SiCl₄", "note": "F* + SiCl₄ → Cl* + SiFCl₃. Si goes to a bridging F of the same Ga atom. A rearrangement probably hides the desorption's cost, so it may be far too low. Its own record lists a doubt. It counts from the gas bound at another site.", "r²SCAN+rVV10": 0.76, "HSE06-D3(BJ)": 0.73, "rev-vdW-DF2": 0.68, "RPBE": 1.31, "ωB97M-V": 0.71}], "agreement": {"margin": 0.03, "all methods but RPBE": {"on_each_member's_sign": {"agree": 2, "disagree": 0}, "on_each_pair's_order": {"agree": 1, "disagree": 0}}, "all methods": {"on_each_member's_sign": {"agree": 2, "disagree": 0}, "on_each_pair's_order": {"agree": 1, "disagree": 0}}, "HSE06-D3(BJ) against r²SCAN+rVV10": {"on_each_member's_sign": {"agree": 2, "disagree": 0}, "on_each_pair's_order": {"agree": 1, "disagree": 0}, "mean_difference": -0.085, "mean_absolute_difference_as_percent_of_the_mean_size": 8.0, "mean_absolute_difference_in_changes_between_members_as_percent_of_their_mean_size": 18.3}, "rev-vdW-DF2 against r²SCAN+rVV10": {"on_each_member's_sign": {"agree": 2, "disagree": 0}, "on_each_pair's_order": {"agree": 1, "disagree": 0}, "mean_difference": -0.16, "mean_absolute_difference_as_percent_of_the_mean_size": 15.1, "mean_absolute_difference_in_changes_between_members_as_percent_of_their_mean_size": 26.7}, "ωB97M-V against r²SCAN+rVV10": {"on_each_member's_sign": {"agree": 2, "disagree": 0}, "on_each_pair's_order": {"agree": 1, "disagree": 0}, "mean_difference": -0.045, "mean_absolute_difference_as_percent_of_the_mean_size": 4.2, "mean_absolute_difference_in_changes_between_members_as_percent_of_their_mean_size": 1.7}, "RPBE against r²SCAN+rVV10": {"on_each_member's_sign": {"agree": 2, "disagree": 0}, "on_each_pair's_order": {"agree": 1, "disagree": 0}, "mean_difference": 0.285, "mean_absolute_difference_as_percent_of_the_mean_size": 26.9, "mean_absolute_difference_in_changes_between_members_as_percent_of_their_mean_size": 88.3}}}, {"quantity": "the saddle's energy from the gas, in eV", "methods_and_checks": ["A model of a step in thermal atomic layer etching. Materials and reagents are varied systematically, so this pair needn't be a known or workable etch. A star marks what is bound to the surface. Each gas is the one written molecule, though some would condense or form dimers, as those of Al and Ga do strongly. Plane-wave PAW DFT on slabs in the DFT code, with no zero-point terms. A learned potential proposed the structures, r²SCAN+rVV10 converged them, and any other method is a single point on those. This sort missed our check against the temperatures at which chlorosilanes begin to exchange Cl for F on fluoride powders, which tests only an order. Over 14 cases, the path's highest point over the free reagent in r²SCAN+rVV10 put 16 of 22 like pairs (73%) in the measured order, where the mark was 75% and chance gives 50%. No other reagent or sort of surface was tested. Si(CH₃)₄, which doesn't react, lay above SiCl₄ on 5 of the 5 fluorides that have both values, where the mark was 5 of 6. No single step's measured barrier was found. RPBE has no dispersion term, so can put a state that dispersion binds, as it does a large adsorbed molecule, far too high. The methods' agreement is therefore also counted without it. A search with twice the effort and another seed led DFT to a highest saddle or a product over 0.1 eV lower in 8 of 28 repeated cases (by up to 1.19 eV), and to another sort of outcome in 3. On bare oxides alone, it found a lower one in 4 of 7. "], "members": [{"member": "SiCl₂(CH₃)₂", "note": "F* + SiCl₂(CH₃)₂ → Cl* + SiFCl(CH₃)₂. Si goes to a bridging F of the same Ga atom. The path starts with the metal atom's site already opened, whose barrier is unknown. No path was converged up to one of its minima, so a higher saddle may lie there. Its own record lists a doubt.", "r²SCAN+rVV10": 0.17, "HSE06-D3(BJ)": 0.24, "rev-vdW-DF2": 0.27, "RPBE": 1.38, "ωB97M-V": 0.19}, {"member": "SiCl₄", "note": "F* + SiCl₄ → Cl* + SiFCl₃. Si goes to a bridging F of the same Ga atom. Its own record lists a doubt.", "r²SCAN+rVV10": 0.04, "HSE06-D3(BJ)": 0.11, "rev-vdW-DF2": 0.16, "RPBE": 1.31, "ωB97M-V": 0.05}], "agreement": {"margin": 0.03, "all methods but RPBE": {"on_each_member's_sign": {"agree": 2, "disagree": 0}, "on_each_pair's_order": {"agree": 1, "disagree": 0}}, "all methods": {"on_each_member's_sign": {"agree": 2, "disagree": 0}, "on_each_pair's_order": {"agree": 1, "disagree": 0}}, "HSE06-D3(BJ) against r²SCAN+rVV10": {"on_each_member's_sign": {"agree": 2, "disagree": 0}, "on_each_pair's_order": {"agree": 1, "disagree": 0}, "mean_difference": 0.07, "mean_absolute_difference_as_percent_of_the_mean_size": 66.7, "mean_absolute_difference_in_changes_between_members_as_percent_of_their_mean_size": 0.0}, "rev-vdW-DF2 against r²SCAN+rVV10": {"on_each_member's_sign": {"agree": 2, "disagree": 0}, "on_each_pair's_order": {"agree": 1, "disagree": 0}, "mean_difference": 0.11, "mean_absolute_difference_as_percent_of_the_mean_size": 104.8, "mean_absolute_difference_in_changes_between_members_as_percent_of_their_mean_size": 15.4}, "ωB97M-V against r²SCAN+rVV10": {"on_each_member's_sign": {"agree": 2, "disagree": 0}, "on_each_pair's_order": {"agree": 1, "disagree": 0}, "mean_difference": 0.015, "mean_absolute_difference_as_percent_of_the_mean_size": 14.3, "mean_absolute_difference_in_changes_between_members_as_percent_of_their_mean_size": 7.7}, "RPBE against r²SCAN+rVV10": {"on_each_member's_sign": {"agree": 2, "disagree": 0}, "on_each_pair's_order": {"agree": 1, "disagree": 0}, "mean_difference": 1.24, "mean_absolute_difference_as_percent_of_the_mean_size": 1181.0, "mean_absolute_difference_in_changes_between_members_as_percent_of_their_mean_size": 46.2}}}, {"quantity": "the adsorption energy, in eV", "methods_and_checks": ["A model of a step in thermal atomic layer etching. Materials and reagents are varied systematically, so this pair needn't be a known or workable etch. A star marks what is bound to the surface. Each gas is the one written molecule, though some would condense or form dimers, as those of Al and Ga do strongly. Plane-wave PAW DFT on slabs in the DFT code, with no zero-point terms. A learned potential proposed the structures, r²SCAN+rVV10 converged them, and any other method is a single point on those. This sort missed our check against the temperatures at which chlorosilanes begin to exchange Cl for F on fluoride powders, which tests only an order. Over 14 cases, the path's highest point over the free reagent in r²SCAN+rVV10 put 16 of 22 like pairs (73%) in the measured order, where the mark was 75% and chance gives 50%. No other reagent or sort of surface was tested. Si(CH₃)₄, which doesn't react, lay above SiCl₄ on 5 of the 5 fluorides that have both values, where the mark was 5 of 6. No single step's measured barrier was found. RPBE has no dispersion term, so can put a state that dispersion binds, as it does a large adsorbed molecule, far too high. The methods' agreement is therefore also counted without it. A search with twice the effort and another seed led DFT to a highest saddle or a product over 0.1 eV lower in 8 of 28 repeated cases (by up to 1.19 eV), and to another sort of outcome in 3. On bare oxides alone, it found a lower one in 4 of 7. "], "members": [{"member": "SiCl₂(CH₃)₂", "note": "F* + SiCl₂(CH₃)₂ → Cl* + SiFCl(CH₃)₂. Its own record lists a doubt.", "r²SCAN+rVV10": -1.09, "HSE06-D3(BJ)": -0.94, "rev-vdW-DF2": -0.85, "RPBE": 0.3, "ωB97M-V": -1.03}, {"member": "SiCl₄", "note": "F* + SiCl₄ → Cl* + SiFCl₃. Its own record lists a doubt.", "r²SCAN+rVV10": -0.71, "HSE06-D3(BJ)": -0.62, "rev-vdW-DF2": -0.52, "RPBE": 0.47, "ωB97M-V": -0.67}], "agreement": {"margin": 0.03, "all methods but RPBE": {"on_each_member's_sign": {"agree": 2, "disagree": 0}, "on_each_pair's_order": {"agree": 1, "disagree": 0}}, "all methods": {"on_each_member's_sign": {"agree": 0, "disagree": 2}, "on_each_pair's_order": {"agree": 1, "disagree": 0}}, "HSE06-D3(BJ) against r²SCAN+rVV10": {"on_each_member's_sign": {"agree": 2, "disagree": 0}, "on_each_pair's_order": {"agree": 1, "disagree": 0}, "mean_difference": 0.12, "mean_absolute_difference_as_percent_of_the_mean_size": 13.3, "mean_absolute_difference_in_changes_between_members_as_percent_of_their_mean_size": 15.8}, "rev-vdW-DF2 against r²SCAN+rVV10": {"on_each_member's_sign": {"agree": 2, "disagree": 0}, "on_each_pair's_order": {"agree": 1, "disagree": 0}, "mean_difference": 0.215, "mean_absolute_difference_as_percent_of_the_mean_size": 23.9, "mean_absolute_difference_in_changes_between_members_as_percent_of_their_mean_size": 13.2}, "ωB97M-V against r²SCAN+rVV10": {"on_each_member's_sign": {"agree": 2, "disagree": 0}, "on_each_pair's_order": {"agree": 1, "disagree": 0}, "mean_difference": 0.05, "mean_absolute_difference_as_percent_of_the_mean_size": 5.6, "mean_absolute_difference_in_changes_between_members_as_percent_of_their_mean_size": 5.3}, "RPBE against r²SCAN+rVV10": {"on_each_member's_sign": {"agree": 0, "disagree": 2}, "on_each_pair's_order": {"agree": 1, "disagree": 0}, "mean_difference": 1.29, "mean_absolute_difference_as_percent_of_the_mean_size": 142.8, "mean_absolute_difference_in_changes_between_members_as_percent_of_their_mean_size": 55.3}}}, {"quantity": "the reaction energy, in eV", "methods_and_checks": ["A model of a step in thermal atomic layer etching. Materials and reagents are varied systematically, so this pair needn't be a known or workable etch. A star marks what is bound to the surface. Each gas is the one written molecule, though some would condense or form dimers, as those of Al and Ga do strongly. Plane-wave PAW DFT on slabs in the DFT code, with no zero-point terms. A learned potential proposed the structures, r²SCAN+rVV10 converged them, and any other method is a single point on those. This sort missed our check against the temperatures at which chlorosilanes begin to exchange Cl for F on fluoride powders, which tests only an order. Over 14 cases, the path's highest point over the free reagent in r²SCAN+rVV10 put 16 of 22 like pairs (73%) in the measured order, where the mark was 75% and chance gives 50%. No other reagent or sort of surface was tested. Si(CH₃)₄, which doesn't react, lay above SiCl₄ on 5 of the 5 fluorides that have both values, where the mark was 5 of 6. No single step's measured barrier was found. RPBE has no dispersion term, so can put a state that dispersion binds, as it does a large adsorbed molecule, far too high. The methods' agreement is therefore also counted without it. A search with twice the effort and another seed led DFT to a highest saddle or a product over 0.1 eV lower in 8 of 28 repeated cases (by up to 1.19 eV), and to another sort of outcome in 3. On bare oxides alone, it found a lower one in 4 of 7. "], "members": [{"member": "SiCl₂(CH₃)₂", "note": "F* + SiCl₂(CH₃)₂ → Cl* + SiFCl(CH₃)₂. The surface after is in the lowest form that was found with the ligand on that atom, and not the path's own. Its own record lists a doubt.", "r²SCAN+rVV10": -0.78, "rev-vdW-DF2": -0.76, "RPBE": -0.74, "HSE06-D3(BJ)": -0.79, "ωB97M-V": -0.81}, {"member": "SiCl₄", "note": "F* + SiCl₄ → Cl* + SiFCl₃. The surface after is in the lowest form that was found with the ligand on that atom, and not the path's own. Its own record lists a doubt.", "r²SCAN+rVV10": -0.85, "rev-vdW-DF2": -0.82, "RPBE": -0.79, "HSE06-D3(BJ)": -0.85, "ωB97M-V": -0.88}], "agreement": {"margin": 0.03, "all methods but RPBE": {"on_each_member's_sign": {"agree": 2, "disagree": 0}, "on_each_pair's_order": {"agree": 1, "disagree": 0}}, "all methods": {"on_each_member's_sign": {"agree": 2, "disagree": 0}, "on_each_pair's_order": {"agree": 1, "disagree": 0}}, "rev-vdW-DF2 against r²SCAN+rVV10": {"on_each_member's_sign": {"agree": 2, "disagree": 0}, "on_each_pair's_order": {"agree": 1, "disagree": 0}, "mean_difference": 0.025, "mean_absolute_difference_as_percent_of_the_mean_size": 3.1, "mean_absolute_difference_in_changes_between_members_as_percent_of_their_mean_size": 14.3}, "HSE06-D3(BJ) against r²SCAN+rVV10": {"on_each_member's_sign": {"agree": 2, "disagree": 0}, "on_each_pair's_order": {"agree": 1, "disagree": 0}, "mean_difference": -0.005, "mean_absolute_difference_as_percent_of_the_mean_size": 0.6, "mean_absolute_difference_in_changes_between_members_as_percent_of_their_mean_size": 14.3}, "ωB97M-V against r²SCAN+rVV10": {"on_each_member's_sign": {"agree": 2, "disagree": 0}, "on_each_pair's_order": {"agree": 1, "disagree": 0}, "mean_difference": -0.03, "mean_absolute_difference_as_percent_of_the_mean_size": 3.7, "mean_absolute_difference_in_changes_between_members_as_percent_of_their_mean_size": 0.0}, "RPBE against r²SCAN+rVV10": {"on_each_member's_sign": {"agree": 2, "disagree": 0}, "on_each_pair's_order": {"agree": 1, "disagree": 0}, "mean_difference": 0.05, "mean_absolute_difference_as_percent_of_the_mean_size": 6.1, "mean_absolute_difference_in_changes_between_members_as_percent_of_their_mean_size": 28.6}}}]}